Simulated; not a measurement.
{"formula": "Rb2AgH3", "space_group": "Fmmm", "property": "refractive index and optical absorption", "method": {"name": "r²SCAN+rVV10 by independent particles, moved to HSE06's gap, without excitons, local fields, phonons or spin–orbit coupling", "program": "dft", "known_error": "In our tests on 54 crystals with direct gaps over 1.2 eV, it missed the refractive index measured below the gap by 3% on average, while Abbe numbers were about a quarter too high, and absorption near the edge was often only half the measured."}, "notes": ["The onsets share the error of HSE06's gap. In our tests on 80 compounds of Cu or Ag, HSE06 missed the measured gap by 0.35 eV on average, and was usually too narrow.", "Coordinates of k are in the reciprocal axes of the conventional cell.", "The remaining notes are on the crystal's structure and ground state.", "The gap in r²SCAN+rVV10 is typically 20 to 30% too narrow, by our tests."], "values": {"refractive_index_at_long_wavelengths": 1.71, "electronic_permittivity": 2.92, "refractive_index_at_589_nm": 1.79, "refractive_index_at_589_nm_by_polarisation": {"along a": 1.76, "along b": 1.81, "along c": 1.79}, "birefringence_at_long_wavelengths": 0.032, "birefringence_at_589_nm": 0.045, "abbe_number": null, "onset_of_direct_absorption_at_1_per_μm_eV": 3.05, "onset_above_band_gap_eV": 0.76, "onset_of_direct_absorption_at_10_per_μm_eV": 3.61, "direct_absorption_at_589_nm_per_μm": 0, "efficiency_of_an_ideal_solar_cell_0.5_μm_thick_by_direct_absorption_percent": 3.4}, "structure": {"cell": {"a": 7.921, "b": 11.763, "c": 13.28}, "sites": [["Rb", "8f", 0.25, 0.25, 0.25], ["Rb", "8g", 0.2368, 0, 0], ["Ag", "8i", 0, 0, 0.2214], ["H", "8i", 0, 0, 0.3517], ["H", "16m", 0, 0.1226, 0.1383]], "relaxed_in": "r²SCAN+rVV10", "starting_structure": "a calculated one from the Alexandria database"}, "ground_state": {"method": "r²SCAN+rVV10", "program": "dft", "energy_above_hull_meV_per_atom": 57, "magnetic_order": "none"}, "notes_on_the_results": {"notes": ["Every transition is moved up by 0.68 eV, which makes the least direct gap 2.71 eV, as in HSE06. The band gap in HSE06 is 2.29 eV, and without phonons nothing is absorbed between the two.", "The transition across r²SCAN+rVV10's least direct gap, at the zone-boundary point k = (0, 1, 1), is forbidden or nearly so: its Kane energy 2|p|²/m is under 0.01 eV. The first transition at that point whose mean Kane energy is 1 eV or more lies 0.83 eV higher.", "Direct absorption that is under 1 per μm, but can still matter in a thick piece, begins at the least direct gap of 2.71 eV.", "Some polarisation reaches 1 per μm at 2.99 eV, and at 3.47 eV all of them do, a spread of 0.47 eV. By axis, it is first reached at 2.99 eV along a, 3.03 eV along b and 3.47 eV along c.", "Up to 10 eV, the mean ε₂, smoothed by 0.1 eV, has peaks of 3.5 at 5.2 eV and 2.7 at 5.9 eV.", "The mean index rises by 0.0714 from 656 to 486 nm, for an Abbe number of 11.0, which doesn't count, since the crystal absorbs at or near those wavelengths.", "Sunlight (AM1.5G) offers 9.2 mA/cm² above the band gap of 2.29 eV, of which a film 500 nm thick on a mirror, with no reflection at its front, absorbs 1.9 by direct transitions. With only the radiative loss of a perfect absorber with that gap, a film's efficiency would be 3.4%. With so indirect a gap a real film also absorbs with a phonon's help, as silicon does, and could be far more efficient."]}, "run_times": {"this_property": ["HSE06 single point (12 atoms, 32 k-points): 14 s on 16 vCPUs (Intel Xeon).", "r²SCAN+rVV10 single point with independent-particle optics (12 atoms, 4×4×4 k-mesh, 97 bands, k·p interpolation between the k-points): 66 s on 4 vCPUs (Intel Xeon).", "r²SCAN+rVV10 single point with independent-particle optics (12 atoms, 4×4×4 k-mesh, 1 k-point for the optics, 22 empty bands): 36 s on 4 vCPUs (Intel Xeon).", "Together these used 11 vCPU-minutes."]}}